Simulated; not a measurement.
{"material": "amorphous La₂Si₂O₇", "defect": "As in place of Si", "method": "These results are calculated by density functional theory, in the hybrid HSE06 unless a key names another functional. The film is modelled by 6 periodic cells, with no surface, which were chosen from 8 for a low energy, a wide gap and few dangling bonds. First the learned potential PET-MAD-S 1.6 quenched them from the melt at about 70 K/ps, with springs to keep hot anions from pairing. r²SCAN then aged each by keeping whichever of over 100 local disturbances lowered it, and r²SCAN+rVV10 relaxed it to zero stress. Plain r²SCAN then relaxed its atoms once more. Each site is a random Si atom of a cell. The film only relaxes about the defect, and isn't melted or annealed with it, so an impurity that was there during growth may be bonded otherwise. Our plane-wave PAW DFT code relaxed each charge at fixed volume and spin, first in r²SCAN (500 eV) from distorted starts and from the neighbouring charges' structures, and then in HSE06 (450 eV) from the best of those, at Γ. Spin–orbit coupling and zero-point motion are left out. Charged cells have Kumagai and Oba's correction, and vertical levels that of Gake et al., both in our own code, with the film's dielectric constants from perturbation theory in r²SCAN, at Γ in one to three of its cells.", "known_error": "In our tests, mostly on vacancies, H and main-group guests in oxides and nitrides, a site's thermodynamic level in HSE06 moved by 0.05 eV in VASP at the same structures (root mean square), by 0.2 in a cell four times as large, and by 0.2 with 60% more starts, which moved a mean of six sites by 0.1. Most hardly moved, and a few by 1 eV or more. Those starts moved HSE06's vertical levels by 0.4 eV, and formation energies in both HSE06 and r²SCAN by 0.2, apart from two sites in Si₃N₄. Where we compared them, HSE06's gaps of such cells lay from about 1.5 eV under measured ones (SiO₂ and AlN) to about 1 over (Nb₂O₅), so whether a level near an edge is in a real film's gap isn't settled.", "check_against_measurements": "In HSE06, eleven vertical levels in amorphous oxides were 0.9 eV from measured absorption, photoemission and detrapping energies (root mean square), which misses our bar of 0.6, though an absorption also has the attraction that these leave out. The error in a change was 1.2 eV, against 2.1 for predicting none. HSE06's thermodynamic levels in two silicate glasses failed against redox potentials in melts: under 80% of pairs were in order, and changes were worse than predicting none. A melt compensates each charge and these cells don't, and the errors follow the defect's charge, by about 1 eV for each unit.", "definitions": "A level is the Fermi level at which two relaxed charges are equal in energy, whatever barrier lies between them. A vertical level keeps the atoms of its first charge, and has no attraction between electron and hole. Each method's edges are its own highest filled and lowest empty levels of the same cell with nothing added. They can be tail states, and they and the film's own traps can lie on the miscoordinated atoms that a fast quench leaves. U is the level at which a charge gains an electron less that at which it loses one. It is given only at sites where every carrier is on or beside the defect, and the spin on the As changes in both steps with no bond between anions made or broken, so its mean needn't be the difference of the mean levels. A carrier counts as spread if under about half of it lies in a sphere of 15 atoms' volume. So small a cell can't hold a shallow, hydrogen-like state. A state with no unpaired electron is spin-restricted. Each method has its own state of each charge, which is the lowest that it found, except that one with a spread carrier has to be 0.7 eV lower to count, and one with a carrier trapped elsewhere 0.5 eV. Charges that weren't tried can be lower, as the film itself can trap further carriers. A bond is any contact within 0.45 Å of the covalent radii's sum that no third atom bridges at over 80°. Formation energies have the Fermi level at the method's own valence edge, and exchange atoms with black As and Si. They leave out what the glass itself gained, where undoing the defect shows a gain. If the As held all the change, its formal valence would be the charge plus 4. An atom's spin or share is that in its Voronoi cell.", "charges_tried": ["+1", "0", "−1"], "site": "2 of 6", "place_angstrom": [5.38, 0.68, 7.8], "bonds_of_the_Si_that_was_there_in_r2scan": "O at 1.58, O at 1.60, O at 1.66, O at 1.68 Å", "the_host_cells_atoms_by_number_of_bonds_in_r2scan": {"La": {"6": 3, "7": 6, "8": 11}, "O": {"2": 3, "3": 46, "4": 21}, "Si": {"4": 20}}, "structure_before_relaxing_made_from_the_r2scan_host": {"lattice_angstrom": [[11.827, -0.189, -0.436], [-0.199, 11.083, 0.387], [-0.418, 0.364, 11.994]], "positions_angstrom": {"La1": [1.03, 6.84, 3.81], "La2": [10.43, 5.67, 6.01], "La3": [8.43, 5.66, 9.57], "La4": [3.99, 1.27, 1.88], "La5": [2.91, 9.39, 6.31], "La6": [5.82, 4.3, 0.14], "La7": [7.05, 10.59, 5.03], "La8": [8.84, 6.11, 2.24], "La9": [1.8, 6.75, 9.69], "La10": [2.69, 10.22, 9.88], "La11": [7.77, 9.98, 1.3], "La12": [11.55, 1.12, 1.29], "La13": [2.99, 3.25, 8.86], "La14": [9.23, 2.0, 6.92], "La15": [5.1, 6.84, 8.0], "La16": [2.03, 3.06, 4.61], "La17": [10.99, 10.38, 5.57], "La18": [5.8, 3.87, 4.61], "La19": [10.89, 8.59, 11.68], "La20": [8.29, 9.49, 8.28], "O21": [2.77, 7.09, 5.68], "O22": [8.95, 10.99, 6.29], "O23": [1.11, 5.15, 5.8], "O24": [4.07, 0.0, 7.26], "O25": [2.17, 2.31, 6.85], "O26": [2.13, 4.99, 2.81], "O27": [11.23, 2.18, 9.66], "O28": [1.05, 8.43, 1.99], "O29": [6.11, 4.75, 8.75], "O30": [0.45, 8.97, 9.79], "O31": [10.27, 4.05, 8.0], "O32": [6.45, 2.63, 1.75], "O33": [5.21, 0.39, 9.42], "O34": [1.73, 1.18, 9.04], "O35": [5.89, 10.26, 2.7], "O36": [4.79, 6.58, 1.01], "O37": [1.58, 9.41, 4.34], "O38": [9.56, 0.3, 8.83], "O39": [3.09, 4.09, 12.76], "O40": [-0.1, 6.92, 8.24], "O41": [9.83, 8.36, 1.66], "O42": [7.16, 8.4, 6.33], "O43": [2.78, 8.4, 11.36], "O44": [4.95, 7.71, 3.37], "O45": [5.21, 2.36, 7.78], "O46": [7.23, 3.42, 6.64], "O47": [10.95, 10.37, 3.06], "O48": [11.35, 2.41, 3.29], "O49": [6.78, 0.2, 7.2], "O50": [1.0, 4.36, 9.55], "O51": [6.89, 7.72, 9.32], "O52": [4.47, 0.16, -0.29], "O53": [9.88, 7.75, 9.54], "O54": [4.22, 6.35, 10.51], "O55": [8.41, 6.4, 4.69], "O56": [9.17, 1.73, 11.07], "O57": [7.08, 7.73, 1.85], "O58": [10.85, 7.92, 4.13], "O59": [8.65, 9.45, 3.68], "O60": [6.31, 5.38, 2.65], "O61": [6.08, 6.04, 5.99], "O62": [8.91, 3.49, 2.67], "O63": [4.16, 2.32, 3.9], "O64": [11.52, 1.29, 6.61], "O65": [6.67, 1.3, 11.32], "O66": [3.29, 8.36, 8.47], "O67": [7.57, 3.89, 11.29], "O68": [4.69, 9.82, 4.89], "O69": [1.9, 2.44, 2.27], "O70": [10.53, 5.81, 0.51], "O71": [3.0, 5.49, 7.84], "O72": [7.98, 9.22, 11.2], "O73": [10.54, 4.64, 10.42], "O74": [7.57, 2.56, 9.08], "O75": [4.69, 2.82, 10.55], "O76": [8.45, 6.34, 7.27], "O77": [5.42, 8.64, 11.3], "O78": [10.81, 5.09, 3.42], "O79": [3.41, 9.66, 2.52], "O80": [0.43, 6.75, 11.61], "O81": [10.78, 11.03, 11.55], "O82": [7.37, 1.86, 4.06], "O83": [1.22, 10.73, 7.26], "O84": [10.42, 8.93, 7.3], "O85": [7.2, 6.57, 11.58], "O86": [9.87, 3.5, 5.2], "O87": [1.48, 11.13, 2.13], "O88": [0.69, 4.02, 0.8], "O89": [3.65, 4.54, 5.53], "O90": [8.69, 1.0, 1.83], "Si91": [10.1, 8.98, 3.14], "Si92": [1.76, 9.68, 2.75], "Si93": [4.15, 7.63, 11.54], "Si94": [7.51, 6.82, 5.98], "Si95": [6.5, 3.36, 8.05], "Si96": [2.63, 5.58, 6.24], "Si97": [6.91, 8.04, 10.94], "Si98": [-0.56, 5.61, 12.13], "Si99": [1.21, 1.16, 7.49], "Si100": [10.27, 0.93, 10.11], "Si101": [11.28, 3.74, 9.22], "Si102": [10.29, 3.56, 3.65], "Si103": [7.83, 2.18, 2.52], "Si104": [4.75, 9.32, 3.36], "Si105": [7.74, 2.42, 10.74], "Si106": [2.14, 3.92, 1.61], "Si107": [5.8, 6.87, 2.28], "Si108": [11.1, 8.06, 8.48], "Si109": [5.1, 1.28, 10.8], "As110": [5.38, 0.68, 7.8]}}, "gap_in_hse06_ev": 5.89, "gap_in_r2scan_ev": 4.62, "levels": [{"charges": "+1/0", "above_valence_edge_in_hse06_ev": 3.89, "below_conduction_edge_in_hse06_ev": 2.0, "above_valence_edge_in_r2scan_ev": 2.95}, {"charges": "0/−1", "above_valence_edge_in_hse06_ev": 2.26, "below_conduction_edge_in_hse06_ev": 3.63, "above_valence_edge_in_r2scan_ev": 1.32}, {"charges": "+1/−1", "above_valence_edge_in_hse06_ev": 3.08, "below_conduction_edge_in_hse06_ev": 2.81, "above_valence_edge_in_r2scan_ev": 2.14}], "vertical_levels": [{"from_charge": "0", "to_charge": "+1", "above_valence_edge_in_hse06_ev": 1.08, "below_conduction_edge_in_hse06_ev": 4.81}, {"from_charge": "0", "to_charge": "−1", "above_valence_edge_in_hse06_ev": 4.7, "below_conduction_edge_in_hse06_ev": 1.19}, {"from_charge": "−1", "to_charge": "0", "above_valence_edge_in_hse06_ev": 0.41, "below_conduction_edge_in_hse06_ev": 5.48}], "u_by_charge_in_hse06_ev": {"0": -1.63}, "gained_by_the_glass_itself_in_hse06_ev": 0.01, "states_in_hse06": [{"charge": "+1", "unpaired_electrons": 0, "lowest_of_the_charges_tried_at_fermi_levels": "below 3.08 eV", "formation_energy_in_r2scan_ev": 2.88, "correction_included_in_hse06_ev": 0.15, "bonds_of_the_added_As": "O at 1.63, O at 1.67, O at 1.70, O at 1.75 Å", "unpaired_electrons_tried_in_either_method": [0], "starts": {"HSE06": 1, "r²SCAN": 12}, "largest_force_ev_per_angstrom": 0.014, "relaxed_positions_of_atoms_that_moved_over_0.15_angstrom": {"La1": [0.83, 6.88, 3.33], "La2": [10.58, 6.06, 5.84], "La3": [8.66, 5.63, 9.52], "La4": [4.0, 1.46, 2.02], "La5": [2.95, 9.63, 6.0], "La6": [5.99, 4.3, 0.1], "La7": [6.85, 10.56, 5.0], "La8": [8.73, 6.05, 2.39], "La9": [1.55, 6.46, 9.96], "La10": [2.18, 10.4, 10.64], "La13": [2.95, 3.19, 8.67], "La14": [9.26, 2.1, 7.18], "La15": [5.16, 6.69, 8.08], "La16": [1.9, 3.42, 4.55], "La17": [10.65, 10.6, 5.51], "La18": [5.64, 3.9, 4.88], "La19": [10.48, 8.46, 11.65], "O21": [3.36, 7.42, 6.47], "O22": [8.56, 11.11, 6.47], "O23": [1.2, 5.94, 5.66], "O24": [5.08, -0.03, 6.51], "O25": [1.87, 2.52, 6.72], "O26": [2.38, 5.18, 2.92], "O27": [11.41, 1.72, 10.23], "O28": [0.97, 8.68, 1.54], "O29": [6.55, 4.89, 8.74], "O31": [10.11, 3.7, 8.98], "O33": [4.45, 0.85, 9.2], "O34": [1.72, 0.93, 8.71], "O35": [5.93, 10.28, 2.4], "O37": [1.85, 9.0, 3.95], "O38": [9.72, 0.13, 8.87], "O39": [3.45, 4.08, 13.05], "O41": [9.76, 8.26, 1.8], "O43": [2.77, 8.24, 11.27], "O44": [4.92, 7.87, 3.29], "O45": [4.94, 3.23, 7.5], "O48": [11.26, 2.33, 3.48], "O49": [6.59, -0.68, 8.73], "O50": [0.95, 4.08, 9.95], "O51": [6.97, 7.58, 9.37], "O52": [4.14, 0.48, -0.36], "O53": [9.81, 7.95, 9.37], "O56": [8.88, 1.5, 10.93], "O59": [8.72, 9.58, 3.84], "O60": [6.29, 5.45, 2.81], "O61": [6.19, 5.97, 6.1], "O62": [8.85, 3.47, 2.96], "O63": [3.91, 2.53, 3.97], "O64": [11.36, 1.21, 6.66], "O65": [6.37, 1.26, 11.15], "O66": [3.7, 9.51, 8.72], "O67": [7.58, 3.78, 11.12], "O68": [4.38, 10.26, 4.32], "O69": [1.66, 2.87, 2.04], "O70": [11.11, 5.84, 1.05], "O71": [2.7, 5.53, 8.01], "O72": [8.05, 9.1, 11.28], "O73": [10.93, 3.83, 11.55], "O74": [7.24, 2.35, 8.93], "O75": [4.6, 3.09, 10.5], "O76": [8.63, 6.46, 7.22], "O79": [3.43, 9.58, 1.92], "O80": [-0.67, 6.38, 10.98], "O81": [10.37, 10.8, 11.9], "O82": [7.16, 1.71, 3.98], "O83": [1.2, 11.03, 6.57], "O84": [10.63, 9.01, 7.18], "O85": [7.43, 6.52, 11.67], "O86": [10.01, 3.64, 5.49], "O87": [1.6, 11.27, 2.35], "O88": [1.63, 5.13, 0.47], "O89": [3.53, 4.85, 5.61], "Si92": [1.85, 9.68, 2.46], "Si95": [6.45, 3.48, 7.95], "Si96": [2.65, 5.95, 6.4], "Si98": [-0.43, 5.54, 12.33], "Si99": [1.12, 1.17, 7.22], "Si100": [10.14, 0.67, 10.29], "Si101": [11.34, 3.33, 9.97], "Si102": [10.25, 3.53, 3.89], "Si104": [4.67, 9.44, 2.95], "Si105": [7.54, 2.3, 10.55], "Si106": [2.45, 4.23, 1.61], "Si109": [4.82, 1.52, 10.7], "As110": [5.1, -0.38, 8.14]}}, {"charge": "0", "unpaired_electrons": 1, "carriers": "on or beside the defect", "formation_energy_in_r2scan_ev": 5.84, "bonds_of_the_added_As": "O at 1.67, O at 1.75, O at 1.77, O at 2.04 Å", "atoms_with_most_spin": [{"atom": "As110", "spin": 0.43}, {"atom": "O24", "spin": 0.2, "from_the_added_atom_angstrom": 1.8, "bonds": "As at 1.77, La at 2.40, La at 2.41 Å"}, {"atom": "O33", "spin": 0.14, "from_the_added_atom_angstrom": 2.0, "bonds": "Si at 1.63, As at 2.04, La at 2.47, La at 2.69 Å"}], "unpaired_electrons_tried_in_either_method": [1], "starts": {"HSE06": 1, "r²SCAN": 27}, "largest_force_ev_per_angstrom": 0.036, "relaxed_positions_of_atoms_that_moved_over_0.15_angstrom": {"La1": [0.81, 6.85, 3.28], "La2": [10.61, 6.02, 5.82], "La3": [8.63, 5.62, 9.5], "La4": [4.03, 1.46, 2.09], "La5": [2.94, 9.63, 5.91], "La6": [5.97, 4.33, 0.13], "La7": [6.84, 10.47, 4.92], "La8": [8.74, 6.06, 2.37], "La9": [1.53, 6.48, 9.93], "La10": [2.28, 10.45, 10.54], "La11": [7.89, 10.06, 1.18], "La13": [2.94, 3.13, 8.74], "La14": [9.22, 2.11, 7.16], "La16": [1.88, 3.44, 4.59], "La17": [10.61, 10.61, 5.49], "La18": [5.63, 3.92, 4.86], "La19": [10.47, 8.48, 11.59], "O21": [3.32, 7.42, 6.46], "O22": [8.52, 11.13, 6.44], "O23": [1.19, 5.9, 5.66], "O24": [5.33, -0.71, 6.21], "O25": [1.84, 2.57, 6.75], "O26": [2.38, 5.17, 2.94], "O27": [11.39, 1.73, 10.29], "O28": [0.92, 8.64, 1.49], "O29": [6.49, 4.9, 8.71], "O31": [10.1, 3.68, 8.98], "O33": [4.27, 0.89, 9.42], "O34": [1.61, 0.97, 8.71], "O35": [5.91, 10.27, 2.29], "O37": [1.86, 8.92, 3.86], "O38": [9.71, 0.18, 8.87], "O39": [3.44, 4.11, 13.09], "O43": [2.77, 8.24, 11.2], "O44": [4.96, 7.93, 3.31], "O45": [4.9, 3.16, 7.52], "O48": [11.23, 2.27, 3.48], "O49": [6.46, -0.65, 8.67], "O50": [0.93, 4.08, 9.97], "O51": [6.95, 7.58, 9.34], "O52": [4.11, 0.59, -0.17], "O53": [9.76, 7.96, 9.31], "O56": [8.83, 1.51, 10.93], "O59": [8.75, 9.55, 3.81], "O60": [6.27, 5.49, 2.8], "O61": [6.2, 5.99, 6.08], "O62": [8.82, 3.45, 2.97], "O63": [3.9, 2.57, 4.04], "O64": [11.32, 1.23, 6.61], "O65": [6.33, 1.32, 11.2], "O66": [3.56, 9.72, 8.58], "O67": [7.56, 3.81, 11.12], "O68": [4.22, 10.4, 4.08], "O69": [1.66, 2.86, 2.06], "O70": [11.05, 5.85, 1.02], "O71": [2.7, 5.53, 8.02], "O73": [10.9, 3.84, 11.55], "O74": [7.22, 2.38, 8.94], "O75": [4.59, 3.16, 10.59], "O76": [8.66, 6.29, 7.19], "O78": [10.85, 4.97, 3.52], "O79": [3.4, 9.43, 1.77], "O80": [-0.67, 6.38, 10.97], "O81": [10.29, 10.81, 11.92], "O82": [7.12, 1.67, 3.98], "O83": [1.19, 11.08, 6.53], "O84": [10.6, 9.04, 7.15], "O85": [7.44, 6.55, 11.64], "O86": [10.0, 3.62, 5.47], "O87": [1.63, 11.21, 2.3], "O88": [1.6, 5.14, 0.52], "O89": [3.55, 4.87, 5.62], "Si92": [1.86, 9.61, 2.38], "Si95": [6.4, 3.47, 7.95], "Si96": [2.64, 5.94, 6.41], "Si98": [-0.45, 5.56, 12.32], "Si99": [1.08, 1.2, 7.2], "Si100": [10.1, 0.7, 10.31], "Si101": [11.32, 3.33, 9.98], "Si102": [10.24, 3.49, 3.87], "Si104": [4.63, 9.47, 2.83], "Si105": [7.49, 2.33, 10.57], "Si106": [2.44, 4.23, 1.63], "Si109": [4.75, 1.58, 10.82], "As110": [5.05, -0.21, 7.89]}}, {"charge": "−1", "unpaired_electrons": 0, "carriers": "on or beside the defect", "lowest_of_the_charges_tried_at_fermi_levels": "above 3.08 eV", "formation_energy_in_r2scan_ev": 7.16, "correction_included_in_hse06_ev": 0.09, "bonds_of_the_added_As": "O at 1.71, O at 1.75, O at 1.87 Å", "unpaired_electrons_tried_in_either_method": [0, 2], "starts": {"HSE06": 1, "r²SCAN": 41}, "largest_force_ev_per_angstrom": 0.039, "relaxed_positions_of_atoms_that_moved_over_0.15_angstrom": {"La1": [0.96, 6.75, 3.27], "La2": [10.66, 5.92, 5.78], "La3": [8.62, 5.72, 9.5], "La5": [2.71, 9.4, 6.28], "La7": [6.9, 10.4, 5.1], "La14": [9.21, 2.22, 7.21], "La15": [5.1, 7.05, 7.99], "La17": [10.59, 10.83, 5.48], "La18": [5.74, 3.87, 4.79], "La19": [10.62, 8.64, 11.58], "O21": [3.53, 7.21, 6.08], "O22": [8.53, 11.23, 6.54], "O23": [1.29, 5.78, 5.59], "O24": [3.76, 0.09, 7.17], "O25": [1.81, 2.65, 6.79], "O26": [2.51, 4.99, 2.97], "O27": [11.46, 1.96, 10.03], "O28": [0.98, 8.68, 1.66], "O29": [6.48, 5.01, 8.78], "O30": [0.42, 9.13, 9.77], "O31": [10.17, 3.94, 8.8], "O33": [5.02, 0.49, 9.31], "O34": [1.7, 1.07, 8.77], "O37": [1.73, 8.92, 4.09], "O39": [3.39, 3.96, 12.97], "O40": [-0.06, 7.15, 8.1], "O41": [9.7, 8.46, 1.66], "O42": [7.4, 8.28, 6.26], "O45": [4.92, 3.13, 7.71], "O47": [11.1, 10.25, 3.13], "O48": [11.19, 2.12, 3.55], "O49": [6.08, -1.18, 7.35], "O50": [1.0, 4.33, 9.86], "O52": [4.39, 0.26, -0.37], "O53": [9.81, 8.02, 9.3], "O58": [10.79, 7.63, 3.87], "O59": [8.8, 9.53, 3.89], "O61": [6.22, 5.96, 6.06], "O62": [8.87, 3.39, 2.88], "O63": [4.01, 2.35, 3.87], "O64": [11.31, 1.34, 6.78], "O66": [3.08, 8.46, 8.55], "O68": [4.49, 9.86, 4.79], "O69": [1.56, 2.83, 1.97], "O70": [11.11, 5.99, 0.97], "O71": [2.85, 5.51, 7.88], "O73": [10.9, 4.12, 11.35], "O74": [7.34, 2.52, 9.04], "O76": [8.73, 6.21, 7.17], "O78": [10.93, 4.85, 3.43], "O79": [3.43, 9.65, 2.3], "O80": [-0.38, 6.72, 10.97], "O81": [10.55, 10.99, 11.81], "O82": [7.21, 1.65, 4.02], "O83": [1.05, 11.15, 6.59], "O84": [10.51, 9.19, 7.13], "O85": [7.49, 6.63, 11.67], "O86": [9.96, 3.6, 5.41], "O87": [1.59, 11.27, 2.51], "O88": [1.66, 5.2, 0.61], "Si94": [7.66, 6.69, 5.99], "Si95": [6.41, 3.58, 8.04], "Si96": [2.8, 5.79, 6.25], "Si98": [-0.33, 5.76, 12.24], "Si99": [1.08, 1.28, 7.29], "Si100": [10.24, 0.89, 10.25], "Si101": [11.38, 3.57, 9.82], "Si102": [10.25, 3.42, 3.83], "Si106": [2.44, 4.14, 1.6], "Si108": [11.12, 8.3, 8.33], "As110": [5.4, 0.43, 7.48]}}]}